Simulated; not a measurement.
{"title": "Co-reactant's ligand exchange, on α-cristobalite SiO₂(101) with 4.9 single silanols per nm²: first NiCp₂ binds at O–H and loses Cp as CpH; and in this step H₂O replaces the grafted group's Cp with OH, releasing CpH", "sort": "co-reactant's ligand exchange", "process": "Steps of this sort occur in a co-reactant's half-cycle of atomic layer deposition. These molecules and this surface are one of many combinations that were calculated for comparison, and need not be a working process.", "equation": "O–Ni(C₅H₅)* + H₂O → O–Ni(OH)* + CpH", "notation": "A star marks what is bound to the surface. The atoms before a grafted atom count the surface's hydrogens that its ligands have taken, and it may be bonded to more. Cp is cyclopentadienyl.", "surface": "α-cristobalite SiO₂(101) with 4.9 single silanols per nm², carrying the product of O–H* + NiCp₂ → O–Ni(C₅H₅)* + CpH. Its Ni atom is bonded to one O of the face's own", "molecules": ["NiCp₂, bis(cyclopentadienyl)nickel", "H₂O, water", "CpH, cyclopentadiene"], "series": [{"series": "on α-cristobalite SiO₂(101) with 4.9 single silanols per nm²: first M(C₅H₅)₂ binds at O–H and loses Cp as CpH; and in this step H₂O replaces the grafted group's Cp with OH, releasing CpH", "what_changes": "the central atom M", "here": "Ni"}, {"series": "on α-cristobalite SiO₂(101) with 4.9 single silanols per nm²: first NiL₂ binds at O–H and loses L as HL; and in this step H₂O replaces the grafted group's L with OH, releasing HL", "what_changes": "the ligand L", "here": "Cp"}, {"series": "on α-cristobalite SiO₂(101) with 4.9 single silanols per nm²: first NiCp₂ binds at O–H and loses Cp as CpH; and in this step HY replaces the grafted group's Cp with Y, releasing CpH", "what_changes": "the molecule HY", "here": "H₂O"}, {"series": "on α-cristobalite SiO₂(101) with 4.9 single silanols per nm²: first NiCp₂ binds at O–H and loses Cp as CpH; and in this step H₂O replaces the grafted group's Cp with OH, releasing CpH, with or without a helper, whose own adsorption counts in energies from the gas", "what_changes": "the helping molecule", "here": "none"}], "method": {"slab": "The slab was cut from the bulk crystal, with two sheets of tetrahedra. Its lowest layers are held at the bulk's places, and their cut bonds are capped with H. Its top was annealed with the learned potential PET-MAD-S 1.6, and r²SCAN+rVV10 then chose among several forms. The cell has r²SCAN+rVV10's own lattice constants. For this record DFT relaxed all but the 40 held atoms of the slab's 122 (NiSi₃₂C₅H₂₀O₆₄), in a periodic cell of 12.86 by 12.86 Å at 99° (1.63 nm²) that is 25 Å high.", "dft": "Plane-wave PAW DFT in our DFT code, with a cutoff of 540 eV (around which the plane waves fade out), the Γ point alone, Gaussian smearing of 0.01 eV and a dipole correction. Each gas is one molecule in a box, at the same cutoff. Structures were converged on r²SCAN+rVV10's own forces, to 0.03 eV/Å unless a doubt says otherwise, by our optimiser, in which a learned potential only chooses the next point. Each energy is then a single point with a search for lower electronic states, magnetic ones included. The values in HSE06-D3(BJ), rev-vdW-DF2, RPBE and ωB97M-V are such single points on r²SCAN+rVV10's structures, and not those methods' own minima or saddles. RPBE has no dispersion term, so can put a state that dispersion binds, as it does a large adsorbed molecule, far too high.", "search": "Paths were searched with the potential PET-MAD (PET-MAD-S 1.6, learned from r²SCAN without spin), with D3(BJ) added. From 2 choices of reacting atoms it relaxed 224 poses with the bonds half made, tried to climb from 32 of them to saddles, and drove the bonds from 20 other starts, and found 36 paths, repeats included. A second learned potential made 158 further searches for saddles and relaxed 200 poses of the adsorbed gas. The path that is given began as the second potential's proposal. 10 of the lowest paths were then tried in DFT. The record gives one that runs downhill from the gas if there is one, and otherwise the lowest, preferring those without side reactions. Each saddle has a negative curvature in DFT, and was followed down on both sides. A lower path, or another reaction altogether, may exist. Any barrier between the gas and the path's start wasn't searched for in DFT.", "zero_point_terms": "They are harmonic, from the vibrations of 15 atoms at and around the reacting bonds, with all the others held. Each is for r²SCAN+rVV10's own states, and needn't suit a method whose value is between others.", "warnings": "The optimiser's points go through the program's interface for dynamics, which can warn of a trajectory's energy whenever the search jumps to an unrelated structure. A real change of electronic state at a given structure shows against its single point, and is then listed as a doubt."}, "known_errors": ["This sort of step missed our check against measurements. Against 4 measured apparent activation energies, of silanes with silica's OH and of water with Al–CH₃, with zero-point terms added, r²SCAN+rVV10 was off by 0.27 eV on average (31% of their mean size), and too low in 2. On the same structures the error was 0.26 eV (30%) in HSE06-D3(BJ), 0.28 eV (33%) in rev-vdW-DF2, 0.48 eV (56%) in RPBE. Of 5 differences over 0.3 eV between those cases, r²SCAN+rVV10 had the right sign in 3, and was off by 0.45 eV (55%) on average. One reference was measured in supercritical CO₂, and one is our slope through two measured rates. No barrier of a metal precursor, or on a nitride, was checked. As a rough test of energies, one molecule's ligand exchanges in r²SCAN+rVV10 released this share of a whole cycle's measured heat, which includes the film's condensation: 72% for Al₂O₃.", "In 97 random steps of this kind, searched with one potential, a second search with twice the tries found a path more than 0.1 eV lower, or one with no barrier, in 16, where barriers averaged 0.9 eV. Three slower ones hadn't ended, and neither search can find a mechanism that wasn't among its routes.", "On our structures, mostly of non-metals, VASP's single points repeated 133 of r²SCAN+rVV10's barriers to 0.008 eV on average (1% of their mean size), and 159 reaction energies to 0.012 eV (1%). A finer k-mesh moved such values by under 0.01 eV on average (under 1%), and by 0.17 eV at most.", "Energies are electronic ones, extrapolated to no smearing, with no zero-point, thermal or entropy terms and no spin–orbit coupling. They hold for this slab and coverage, and the slab's size wasn't varied for this case."], "doubts": ["Some of these results are doubtful; see the notes after them."], "reacting_bonds": {"site_and_mechanism": "at the grafted Ni, with the molecule's hydrogen going straight to the C₅H₅", "bonds_to_form": ["H124–C114", "Ni112–O123"], "bonds_to_break": ["O123–H124"], "bonds_free_to_break_or_stay": ["Ni112–C113", "Ni112–C114", "Ni112–C115", "Ni112–C116", "Ni112–C117"]}, "outcome": "One saddle was found on the path. The path's largest rise is from the adsorbed complex to the products apart.", "values": [{"quantity": "barrier", "definition": "The energy of the saddle less that of the adsorbed complex. The path itself starts 0.38 eV above the latter, and no barrier between those two was calculated.", "eV": {"r²SCAN+rVV10": 1.22, "HSE06-D3(BJ)": 1.31, "rev-vdW-DF2": 1.49, "RPBE": 1.49, "ωB97M-V": 1.45}, "agreement": "The slab's 4 methods with dispersion span 0.27 eV, or 22% of r²SCAN+rVV10's value.", "zero_point_term_to_add_eV": {"r²SCAN+rVV10": -0.16}}, {"quantity": "saddle's energy from the gas", "definition": "The energy of the saddle less that of the reactants apart. It's negative where the saddle lies below the gas's level.", "eV": {"r²SCAN+rVV10": 0.38, "HSE06-D3(BJ)": 0.52, "rev-vdW-DF2": 0.86, "RPBE": 1.28, "ωB97M-V": 0.61}, "agreement": "The slab's 4 methods with dispersion agree on the sign, and span 0.48 eV, or 126% of r²SCAN+rVV10's value. RPBE, without dispersion, has the same sign as r²SCAN+rVV10.", "zero_point_term_to_add_eV": {"r²SCAN+rVV10": -0.04}}, {"quantity": "reverse barrier", "definition": "The energy of the saddle less that of the path's end.", "eV": {"r²SCAN+rVV10": 0.42, "HSE06-D3(BJ)": 0.34, "rev-vdW-DF2": 0.47, "RPBE": 0.44, "ωB97M-V": 0.51}, "agreement": "The slab's 4 methods with dispersion span 0.17 eV, or 40% of r²SCAN+rVV10's value.", "zero_point_term_to_add_eV": {"r²SCAN+rVV10": -0.13}}, {"quantity": "largest rise", "definition": "Each method's own largest rise from one state to a later one, between the reactants and the products, among the states that it calculated. In r²SCAN+rVV10 it's from the adsorbed complex to the products apart.", "eV": {"r²SCAN+rVV10": 1.55, "HSE06-D3(BJ)": 1.42, "rev-vdW-DF2": 1.59, "RPBE": 1.49, "ωB97M-V": 1.45}, "agreement": "The slab's 4 methods with dispersion span 0.17 eV, or 11% of r²SCAN+rVV10's value.", "zero_point_term_to_add_eV": {"r²SCAN+rVV10": -0.08}}, {"quantity": "adsorption energy", "definition": "The energy of the adsorbed complex less that of the reactants apart. It's negative where the gas binds, before it reacts. Only places near the reacting sites were searched.", "eV": {"r²SCAN+rVV10": -0.84, "HSE06-D3(BJ)": -0.79, "rev-vdW-DF2": -0.63, "RPBE": -0.21, "ωB97M-V": -0.84}, "agreement": "The slab's 4 methods with dispersion agree on the sign, and span 0.21 eV, or 25% of r²SCAN+rVV10's value. RPBE, without dispersion, has the same sign as r²SCAN+rVV10.", "zero_point_term_to_add_eV": {"r²SCAN+rVV10": 0.12}}, {"quantity": "reaction energy", "definition": "The energy of the products apart less that of the reactants apart. It's negative where the step releases energy. The surface after was relaxed from this path's end, and may not be in its lowest form.", "eV": {"r²SCAN+rVV10": 0.71, "HSE06-D3(BJ)": 0.64, "rev-vdW-DF2": 0.95, "RPBE": 0.73, "ωB97M-V": 0.59}, "agreement": "The slab's 4 methods with dispersion agree on the sign, and span 0.36 eV, or 51% of r²SCAN+rVV10's value. RPBE, without dispersion, has the same sign as r²SCAN+rVV10.", "zero_point_term_to_add_eV": {"r²SCAN+rVV10": 0.04}}, {"quantity": "reaction energy before anything leaves", "definition": "The energy of the path's end less that of the reactants apart.", "eV": {"r²SCAN+rVV10": -0.04, "HSE06-D3(BJ)": 0.18, "rev-vdW-DF2": 0.39, "RPBE": 0.84, "ωB97M-V": 0.1}, "agreement": "The slab's 4 methods with dispersion disagree on the sign, and span 0.43 eV. RPBE, without dispersion, has the opposite sign to r²SCAN+rVV10.", "zero_point_term_to_add_eV": {"r²SCAN+rVV10": 0.09}}, {"quantity": "desorption energy of what leaves", "definition": "The energy of the products apart less that of the path's end. It includes the surface's relaxation afterwards, and no barrier to it was searched for.", "eV": {"r²SCAN+rVV10": 0.75, "HSE06-D3(BJ)": 0.45, "rev-vdW-DF2": 0.57, "RPBE": -0.11, "ωB97M-V": 0.49}, "agreement": "The slab's 4 methods with dispersion agree on the sign, and span 0.30 eV, or 40% of r²SCAN+rVV10's value. RPBE, without dispersion, has the opposite sign to r²SCAN+rVV10.", "zero_point_term_to_add_eV": {"r²SCAN+rVV10": -0.05}}], "rate_constants": {"about": "log₁₀ of rates in s⁻¹ over one saddle at one site, by harmonic transition-state theory. Each takes its method's energies, and r²SCAN+rVV10's quantum vibrations of the atoms that the zero-point terms cover, with those under 50 cm⁻¹ raised to that. The spread is that of the methods with dispersion. It isn't the whole error, since tunnelling, other paths, anharmonic motion and the other atoms' entropy are left out. None is given where a barrier is too low for the theory, or from a molecule that the method binds by under 3kT. They haven't been checked against measurements, and aren't rates of growth or etching.", "tables": [{"of": "From the gas over the saddle. It's for a free site and an ideal gas at 1 Torr, and holds while adsorbed molecules mostly desorb again. None is given where they would mostly fill the site. The products lie above this saddle, so the whole step can be far slower.", "rates": [{"celsius": 100, "log10_per_second": {"r²SCAN+rVV10": -2.6, "HSE06-D3(BJ)": -4.5, "rev-vdW-DF2": -9.0, "RPBE": -14.7, "ωB97M-V": -5.7}, "spread_in_decades": 6.4}, {"celsius": 200, "log10_per_second": {"r²SCAN+rVV10": -1.7, "HSE06-D3(BJ)": -3.2, "rev-vdW-DF2": -6.7, "RPBE": -11.3, "ωB97M-V": -4.1}, "spread_in_decades": 5.0}, {"celsius": 300, "log10_per_second": {"r²SCAN+rVV10": -1.1, "HSE06-D3(BJ)": -2.3, "rev-vdW-DF2": -5.2, "RPBE": -9.0, "ωB97M-V": -3.1}, "spread_in_decades": 4.1}, {"celsius": 400, "log10_per_second": {"r²SCAN+rVV10": -0.6, "HSE06-D3(BJ)": -1.7, "rev-vdW-DF2": -4.2, "RPBE": -7.4, "ωB97M-V": -2.3}, "spread_in_decades": 3.6}]}, {"of": "From the adsorbed complex over the saddle. The molecule can desorb instead, so this doesn't rank gases by how readily they react. The products lie above this saddle, so the whole step can be far slower.", "rates": [{"celsius": 100, "log10_per_second": {"r²SCAN+rVV10": -1.7, "HSE06-D3(BJ)": -2.9, "rev-vdW-DF2": -5.3, "RPBE": null, "ωB97M-V": -4.9}, "spread_in_decades": 3.6}, {"celsius": 200, "log10_per_second": {"r²SCAN+rVV10": 1.3, "HSE06-D3(BJ)": 0.4, "rev-vdW-DF2": -1.5, "RPBE": null, "ωB97M-V": -1.1}, "spread_in_decades": 2.8}, {"celsius": 300, "log10_per_second": {"r²SCAN+rVV10": 3.3, "HSE06-D3(BJ)": 2.6, "rev-vdW-DF2": 1.0, "RPBE": null, "ωB97M-V": 1.3}, "spread_in_decades": 2.3}, {"celsius": 400, "log10_per_second": {"r²SCAN+rVV10": 4.7, "HSE06-D3(BJ)": 4.1, "rev-vdW-DF2": 2.8, "RPBE": null, "ωB97M-V": 3.0}, "spread_in_decades": 1.9}]}, {"of": "Backwards from the path's end over the saddle. The molecule can desorb instead, so this doesn't rank gases by how readily they react.", "rates": [{"celsius": 100, "log10_per_second": {"r²SCAN+rVV10": 8.8, "HSE06-D3(BJ)": 9.9, "rev-vdW-DF2": 8.2, "RPBE": null, "ωB97M-V": 7.6}, "spread_in_decades": 2.3}, {"celsius": 200, "log10_per_second": {"r²SCAN+rVV10": 9.7, "HSE06-D3(BJ)": 10.6, "rev-vdW-DF2": 9.2, "RPBE": null, "ωB97M-V": 8.8}, "spread_in_decades": 1.8}, {"celsius": 300, "log10_per_second": {"r²SCAN+rVV10": 10.3, "HSE06-D3(BJ)": 11.0, "rev-vdW-DF2": 9.9, "RPBE": null, "ωB97M-V": 9.5}, "spread_in_decades": 1.5}, {"celsius": 400, "log10_per_second": {"r²SCAN+rVV10": 10.7, "HSE06-D3(BJ)": 11.3, "rev-vdW-DF2": 10.3, "RPBE": null, "ωB97M-V": 10.0}, "spread_in_decades": 1.3}]}]}, "notes": ["Where two minima follow each other on the path, the saddle between them wasn't located. They can differ in conformation or in bonding.", "A separate search over sites and conformers found no product of this equation alone that lies more than 0.05 eV below this path's.", "HSE06-D3(BJ)'s values are less sure, since the program warned of the saddle and the path's end (dispersion reference change)."], "states": {"about": "All of these are r²SCAN+rVV10's, unless a key names another method. An atom's number is its place in the cell, and a bonded neighbour is any atom within about 1.3 times the sum of the covalent radii, which at a saddle can be a mere contact. Energies count from the surface before the step, with any arriving gas far away. An imaginary wavenumber is from DFT's curvature along a direction that the optimiser's model gave, so its size is a lower limit. Stiff vibrations are the harmonic ones above 1300 cm⁻¹, of the atoms around the reacting bonds alone. Atoms' moments are Hirshfeld's. A slab's gap and edges are those of the whole thin slab at its k-points, surface states and underside included, so they aren't the material's own. Where a molecule has no bound empty level, its LUMO is a state of its box. The dipole is the whole cell's, and is positive where its positive end is on top.", "in_order": [{"state": "the surface before the step", "is": "a minimum", "lengths_Å": {"Ni112–C113": 2.09, "Ni112–C114": 2.11, "Ni112–C115": 2.13, "Ni112–C116": 2.12, "Ni112–C117": 2.1}, "bonded_neighbours_Å": {"Ni112": "O104 1.81, C113 2.09, C117 2.10, C114 2.11, C116 2.12, C115 2.13", "C113": "H118 1.08, C117 1.42, C114 1.43, Ni112 2.09", "C114": "H119 1.08, C115 1.42, C113 1.43, Ni112 2.11", "C115": "H120 1.08, C116 1.42, C114 1.42, Ni112 2.13", "C116": "H121 1.08, C115 1.42, C117 1.42, Ni112 2.12", "C117": "H122 1.08, C113 1.42, C116 1.42, Ni112 2.10"}, "bader_charges_e": {"Ni112": 0.93, "C113": -0.13, "C114": -0.12, "C115": -0.1, "C116": -0.11, "C117": -0.12}, "moments_muB": {"cell": 2.0, "Ni112": 1.4, "O104": 0.12}, "gap_eV": {"r²SCAN+rVV10": 1.99, "HSE06-D3(BJ)": 3.66}, "band_edges_from_the_vacuum_eV": {"r²SCAN+rVV10": {"highest_filled": -5.7, "lowest_empty": -3.71}, "HSE06-D3(BJ)": {"highest_filled": -6.42, "lowest_empty": -2.75}}, "dipole_e_Å": 0.32}, {"state": "the arriving gas", "is": "a molecule of H₂O", "lengths_Å": {"O123–H124": 0.96}, "stiff_vibrations_per_cm": [1642, 3811, 3913], "bonded_neighbours_Å": {"O123": "H124 0.96, H125 0.96", "H124": "O123 0.96"}, "bader_charges_e": {"O123": -1.13, "H124": 0.57}, "homo_lumo_gap_eV": {"r²SCAN+rVV10": 7.22, "HSE06-D3(BJ)": 7.97}}, {"state": "the adsorbed complex", "is": "a minimum off the path, the lowest that was found with the gas whole, which may lie at another site", "energy_eV": -0.84, "lengths_Å": {"O123–H124": 0.97, "O123–Ni112": 2.06, "H125–O97": 1.78}, "bonded_neighbours_Å": {"O97": "H108 0.98, Si73 1.63", "Ni112": "O104 1.93, O123 2.06, C113 2.14, C117 2.15, C114 2.15, C116 2.15, C115 2.18", "O123": "H124 0.97, H125 0.98, Ni112 2.06", "H124": "O123 0.97", "H125": "O123 0.98"}, "bader_charges_e": {"O97": -1.47, "Ni112": 1.04, "O123": -1.22, "H124": 0.63, "H125": 0.63, "sum over the atoms from the gas": 0.04}, "moments_muB": {"cell": 2.0, "Ni112": 1.44}, "gap_eV": {"r²SCAN+rVV10": 1.47, "HSE06-D3(BJ)": 3.35}, "dipole_e_Å": 0.09}, {"state": "the path's start", "is": "a minimum", "energy_eV": -0.46, "lengths_Å": {"H124–C114": 3.03, "Ni112–O123": 2.24, "O123–H124": 0.96, "Ni112–C113": 2.21, "Ni112–C114": 2.21, "Ni112–C115": 2.18, "Ni112–C116": 2.18, "Ni112–C117": 2.2}, "other_bonds_since_the_reactants": "O97–Ni112 formed"}, {"state": "intermediate 1", "is": "a minimum", "energy_eV": -0.04, "lengths_Å": {"H124–C114": 2.1, "Ni112–O123": 2.06, "O123–H124": 0.98, "Ni112–C113": 2.78, "Ni112–C114": 3.08, "Ni112–C115": 2.72, "Ni112–C116": 2.1, "Ni112–C117": 2.14}, "other_bonds_since_the_reactants": "O97–Ni112 formed"}, {"state": "the saddle", "is": "a saddle", "energy_eV": 0.38, "lengths_Å": {"H124–C114": 1.33, "Ni112–O123": 1.96, "O123–H124": 1.33, "Ni112–C113": 2.95, "Ni112–C114": 2.91, "Ni112–C115": 2.46, "Ni112–C116": 2.13, "Ni112–C117": 2.47}, "angles_deg": {"O123–H124–C114": 158, "Ni112–C114–H124": 52, "H124–O123–Ni112": 89, "C113–Ni112–O123": 75, "C114–Ni112–O123": 61, "C115–Ni112–O123": 81, "C116–Ni112–O123": 112, "C117–Ni112–O123": 103}, "imaginary_wavenumber_per_cm": 960, "bonded_neighbours_Å": {"Ni112": "O104 1.88, O123 1.96, O97 2.08, C116 2.13", "C113": "H118 1.08, C117 1.38, C114 1.45", "C114": "H119 1.08, H124 1.33, C113 1.45, C115 1.45", "C115": "H120 1.08, C116 1.40, C114 1.45", "C116": "H121 1.08, C115 1.40, C117 1.44, Ni112 2.13", "C117": "H122 1.08, C113 1.38, C116 1.44", "O123": "H125 0.97, Ni112 1.96", "H124": "C114 1.33"}, "bader_charges_e": {"Ni112": 1.23, "C113": -0.04, "C114": -0.18, "C115": -0.08, "C116": -0.17, "C117": -0.1, "O123": -1.16, "H124": 0.41}, "moments_muB": {"cell": 2.0, "Ni112": 1.64}, "gap_eV": {"r²SCAN+rVV10": 2.13, "HSE06-D3(BJ)": 3.73}, "dipole_e_Å": 0.3, "other_bonds_since_the_reactants": "O97–Ni112 formed"}, {"state": "the path's end", "is": "a minimum", "energy_eV": -0.04, "lengths_Å": {"H124–C114": 1.1, "Ni112–O123": 1.9, "O123–H124": 2.44, "Ni112–C113": 3.26, "Ni112–C114": 2.99, "Ni112–C115": 2.2, "Ni112–C116": 2.15, "Ni112–C117": 2.86}, "bonded_neighbours_Å": {"Ni112": "O104 1.86, O123 1.90, O97 2.08, C116 2.15, C115 2.20", "C113": "H118 1.08, C117 1.35, C114 1.49", "C114": "H124 1.10, H119 1.10, C113 1.49, C115 1.50", "C115": "H120 1.08, C116 1.38, C114 1.50, Ni112 2.20", "C116": "H121 1.09, C115 1.38, C117 1.46, Ni112 2.15", "C117": "H122 1.08, C113 1.35, C116 1.46", "O123": "H125 0.96, Ni112 1.90", "H124": "C114 1.10"}, "bader_charges_e": {"Ni112": 1.24, "C113": -0.03, "C114": 0.02, "C115": -0.09, "C116": -0.13, "C117": -0.03, "O123": -1.17, "H124": 0.09}, "moments_muB": {"cell": 2.0, "Ni112": 1.62}, "gap_eV": {"r²SCAN+rVV10": 2.15, "HSE06-D3(BJ)": 3.83}, "dipole_e_Å": 0.46, "other_bonds_since_the_reactants": "O97–Ni112 formed"}, {"state": "the surface after the step", "is": "a minimum", "lengths_Å": {"Ni112–O123": 1.8}, "stiff_vibrations_per_cm": [3828], "bonded_neighbours_Å": {"Ni112": "O104 1.78, O123 1.80, O97 2.07", "O123": "H125 0.96, Ni112 1.80"}, "bader_charges_e": {"Ni112": 1.23, "O123": -1.17}, "moments_muB": {"cell": 2.0, "Ni112": 1.65, "O123": 0.14, "O104": 0.13}, "gap_eV": {"r²SCAN+rVV10": 2.42, "HSE06-D3(BJ)": 4.87}, "band_edges_from_the_vacuum_eV": {"r²SCAN+rVV10": {"highest_filled": -7.11, "lowest_empty": -4.69}, "HSE06-D3(BJ)": {"highest_filled": -8.44, "lowest_empty": -3.57}}, "dipole_e_Å": 0.17, "other_bonds_since_the_reactants": "O97–Ni112 formed"}, {"state": "the leaving gas", "is": "a molecule of C₅H₆", "lengths_Å": {"H124–C114": 1.1}, "bonded_neighbours_Å": {"C113": "H118 1.08, C117 1.35, C114 1.50", "C114": "H124 1.10, H119 1.10, C115 1.50, C113 1.50", "C115": "H120 1.08, C116 1.35, C114 1.50", "C116": "H121 1.08, C115 1.35, C117 1.46", "C117": "H122 1.08, C113 1.35, C116 1.46", "H124": "C114 1.10"}, "bader_charges_e": {"C113": -0.05, "C114": 0.02, "C115": -0.05, "C116": -0.04, "C117": -0.04, "H124": 0.03}, "homo_lumo_gap_eV": {"r²SCAN+rVV10": 4.15, "HSE06-D3(BJ)": 5.0}}]}, "structures": {"about": "Positions in Å of the reacting groups and the atoms that hold them, with the vacuum along +z. The slab is periodic in its plane, so two bonded atoms may be printed a cell apart. The minima and saddles are r²SCAN+rVV10's.", "the path's start": "O97 5.37 8.18 13.80; O104 4.79 11.35 14.15; Ni112 4.60 9.66 15.22; C113 3.56 10.20 17.09; C114 4.46 9.14 17.36; C115 4.10 8.02 16.57; C116 2.94 8.38 15.82; C117 2.60 9.72 16.15; H118 3.58 11.19 17.53; H119 5.32 9.19 18.02; H120 4.61 7.08 16.53; H121 2.41 7.75 15.13; H122 1.76 10.27 15.76; O123 6.72 10.33 15.46; H124 6.81 10.75 16.32; H125 6.31 11.02 14.86", "the saddle": "O97 5.38 8.15 13.80; O104 4.57 11.42 14.07; Ni112 4.85 9.79 14.97; C113 4.44 10.37 17.83; C114 5.28 9.19 17.78; C115 4.60 8.27 16.89; C116 3.49 8.91 16.35; C117 3.41 10.23 16.92; H118 4.66 11.26 18.40; H119 5.90 8.86 18.61; H120 4.93 7.26 16.66; H121 2.75 8.45 15.70; H122 2.65 10.96 16.70; O123 6.65 9.95 15.70; H124 6.17 9.62 16.89; H125 6.88 10.89 15.69", "the path's end": "O97 5.44 8.08 13.82; O104 4.63 11.44 14.08; Ni112 4.99 9.81 14.90; C113 3.67 10.27 17.84; C114 4.73 9.21 17.82; C115 4.43 8.46 16.56; C116 3.31 9.01 15.97; C117 2.86 10.14 16.78; H118 3.61 11.04 18.60; H119 4.66 8.54 18.69; H120 4.91 7.53 16.28; H121 2.76 8.59 15.14; H122 2.02 10.77 16.52; O123 6.75 9.93 15.62; H124 5.75 9.62 17.82; H125 7.01 10.85 15.51"}, "notes_on_the_results": {"doubts": ["Intermediate 1 lies 0.43 eV above the path's start. No path up to it was converged, so a higher saddle may lie there."]}, "run_times": ["search for the lowest product with the learned potential PET-MAD and D3(BJ), 2 runs (125 to 133 atoms): 479 to 596 s each on 16 vCPUs (AMD EPYC).", "first guesses at the step's saddles with the learned potential PET-MAD and D3(BJ), 2 runs (125 to 133 atoms): 535 to 811 s each on 16 vCPUs (AMD EPYC).", "relaxations with a learned potential, and not DFT, 3 runs (114 to 125 atoms): 31 to 71 s each on one shared H100.", "checks of the proposed structures with the learned potential PET-MAD and D3(BJ), 3 runs (125 to 133 atoms): 55 to 524 s each on 8 vCPUs (AMD EPYC, Intel Xeon).", "r²SCAN+rVV10 relaxation in our DFT code, with the learned potential PET-MAD choosing the steps, 26 runs (112 to 125 atoms): 32 to 680 s each on 16 vCPUs (AMD EPYC, Intel Xeon).", "r²SCAN+rVV10 single point in our DFT code, with a search for lower electronic states, 27 runs (112 to 125 atoms): 43 to 415 s each on 16 vCPUs (AMD EPYC, AMD EPYC 9755, Intel Xeon, Intel Xeon 6975P-C, Intel Xeon Platinum 8488C).", "r²SCAN+rVV10 relaxation of a molecule in our DFT code, with the learned potential PET-MAD choosing the steps (21 atoms): 54 s on 16 vCPUs (AMD EPYC).", "r²SCAN+rVV10 single point of a molecule in our DFT code, with a search for lower electronic states (21 atoms): 27 s on 16 vCPUs (AMD EPYC).", "search for the step's paths with the learned potential PET-MAD and D3(BJ) (125 atoms): 4,809 s on 16 vCPUs (AMD EPYC).", "searches for saddles and their ends with a learned potential, and not DFT, 3 runs (125 atoms): 29 to 325 s each on one shared H100.", "turning groups about their bonds, with no energies: 3 s on 4 vCPUs (AMD EPYC).", "r²SCAN+rVV10 relaxation of a molecule in our DFT code, with the learned potential PET-MAD choosing the steps, 3 runs (3 to 11 atoms): 12 to 34 s each on 8 vCPUs (AMD EPYC, Intel Xeon).", "r²SCAN+rVV10 single point of a molecule in our DFT code, with a search for lower electronic states, 3 runs (3 to 11 atoms): 15 to 64 s each on 8 vCPUs (AMD EPYC, Intel Xeon).", "r²SCAN+rVV10 search for saddles and their ends in our DFT code, with the learned potential PET-MAD choosing the steps (125 atoms): 9,755 s on 16 vCPUs (Intel Xeon).", "rev-vdW-DF2 single point of a molecule in our DFT code, with a search for lower electronic states, 2 runs (3 to 11 atoms): 11 to 50 s each on 8 vCPUs (AMD EPYC, Intel Xeon).", "RPBE single point of a molecule in our DFT code, with a search for lower electronic states, 2 runs (3 to 11 atoms): 6 to 59 s each on 8 vCPUs (AMD EPYC, Intel Xeon).", "HSE06-D3(BJ) single point of a molecule in our DFT code, with a search for lower electronic states, 2 runs (3 to 11 atoms): 12 to 60 s each on 8 vCPUs (AMD EPYC, Intel Xeon).", "ωB97M-V single point of a molecule in our DFT code, with a search for lower electronic states, 2 runs (3 to 11 atoms): 34 to 184 s each on 8 vCPUs (AMD EPYC, Intel Xeon).", "rev-vdW-DF2 single point in our DFT code, with a search for lower electronic states (122 atoms): 65 s on 16 vCPUs (AMD EPYC).", "RPBE single point in our DFT code, with a search for lower electronic states (122 atoms): 60 s on 16 vCPUs (AMD EPYC).", "HSE06-D3(BJ) single point in our DFT code, with a search for lower electronic states (122 atoms): 381 s on 16 vCPUs (AMD EPYC 9755).", "ωB97M-V single point in our DFT code, with a search for lower electronic states (122 atoms): 1,248 s on 16 vCPUs (AMD EPYC).", "rev-vdW-DF2 single points on 4 structures in our DFT code, with a search for lower electronic states (125 atoms): 556 s on 16 vCPUs (Intel Xeon).", "RPBE single points on 4 structures in our DFT code, with a search for lower electronic states (125 atoms): 275 s on 16 vCPUs (Intel Xeon).", "HSE06-D3(BJ) single points on 4 structures in our DFT code, with a search for lower electronic states (125 atoms): 81 s on one H100.", "ωB97M-V single points on 4 structures in our DFT code, with a search for lower electronic states (125 atoms): 214 s on one H100.", "r²SCAN+rVV10 force constants by finite differences in our DFT code, 5 runs (114 to 125 atoms): 483 to 2,847 s each on 16 vCPUs (AMD EPYC, Intel Xeon).", "r²SCAN+rVV10 force constants by finite differences in our DFT code, 2 runs (3 to 11 atoms): 35 to 535 s each on 8 vCPUs (AMD EPYC, Intel Xeon)."]}